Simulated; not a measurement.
{"formula": "Tl3AsS4", "space_group": "Pnma", "property": "the gap and the moments in a hybrid functional", "method": {"name": "a hybrid functional, starting from the crystal as relaxed in r²SCAN+rVV10", "program": "dft", "settings": {"hybrid": "PBE0"}, "run_in": "PBE0", "as_run": ["The DFT code calculated the crystal as relaxed in r²SCAN+rVV10, with no atom moved, in PBE0, which has 25% exact exchange at every range, with the rest of exchange and correlation from PBE."], "in_general": "Bands and any moments are made self-consistent in the hybrid from the ground state's magnetic order, with atoms held and without spin–orbit coupling. The less a crystal screens, the more exact exchange it needs. In our tests against 125 nonmagnetic solids' measured gaps, HSE06 was mostly nearer where PBE0 gave under 5 eV, which averaged 0.5 too wide. PBE0 was nearer above. Beyond 6.5 eV both fell short. The DFT code gives the levels and the moments, and our own scripts find the band edges among them.", "caveats": ["Spin–orbit coupling, which is left out, may narrow this gap. In our tests on 202 insulators with thallium, pooled over methods from PBE and r²SCAN to hybrids and G₀W₀, it took 0.15 eV off the gap in the median, and up to 1.0."]}, "notes": ["The DFT code calculated the crystal as relaxed in r²SCAN+rVV10, with no atom moved, in PBE0, which has 25% exact exchange at every range, with the rest of exchange and correlation from PBE."], "structure": {"cell": {"a": 8.889, "b": 10.781, "c": 9.083}, "sites": [["Tl", "4c", 0.1121, 0.25, 0.1098], ["Tl", "8d", 0.0633, 0.5485, 0.3045], ["As", "4c", 0.2187, 0.25, 0.5271], ["S", "4c", 0.1936, 0.25, 0.7674], ["S", "4c", 0.494, 0.25, 0.0674], ["S", "8d", 0.1565, 0.5854, 0.9644]], "relaxed_in": "r²SCAN+rVV10", "starting_structure": "a measured one from the Crystallography Open Database"}, "values": {"band_gap_by_PBE0_in_eV": 2.84}, "notes_on_the_results": {"notes": ["Band gap (PBE0): 2.84 eV, indirect, from the zone-boundary point k = (0, 0, 0.5) to a point near k = (0, 0, 0.17). At their nearest, the two edges' k-points lie 0.23 Å⁻¹ apart. The least direct gap is 2.88 eV, at a point near k = (0, 0, 0.22). Spin–orbit coupling, which is left out, may narrow this gap. In our tests on 202 insulators with thallium, pooled over methods from PBE and r²SCAN to hybrids and G₀W₀, it took 0.15 eV off the gap in the median, and up to 1.0. r²SCAN+rVV10's own gap is 1.69 eV, and its least direct gap is 1.73 eV. Here k is in the reciprocal axes of the conventional cell."]}, "run_times": {"this_calculation": ["PBE0 single point with band energies (32 atoms, 12 k-points, bands at 8 k-points): 78 s on 32 vCPUs (AMD EPYC)."]}}